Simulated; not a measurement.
{"material": "amorphous SiO₂/largely crystalline HfO₂ with an oxide layer of 75% Sn and 25% W", "family": "dipole layers between amorphous silica and largely crystalline hafnia", "design": {"dopant": "Sn", "codopant": "W", "share": 25}, "added_cations_1e14_per_cm2": {"Sn": 5.44, "W": 1.81}, "method": "Learned potentials made this structure. NEP89 quenched the two films, and PET-MAD relaxed them, and then, with every mass set to 25 u, melted the middle of the stack at 5000 K, held it at 3200 K for 4.5 ps, cooled it to 1400 K in 9 ps and then to 100 K, and relaxed it. r²SCAN at 500 eV (PAW, Γ point, dipole correction) then relaxed it for up to 12 steps, towards 0.12 eV/Å. Atoms tagged 0 stayed where the potentials put them, and those tagged 2 moved as one body. The undoped stacks' and crystalline oxides' values were calculated beforehand in the DFT code, with the same PAW files. A threshold shift is the vacuum step of a blank, which is the same stack with a layer of HfO₂, less this stack's.", "check_against_measurements": "This method missed its check: for six elements, differences between mean shifts were 0.32 V off, where 0.25 was allowed and predicting no change gives 0.44. That supports a large change's direction, and not its size. The other quantities are unchecked. No measured shift was compared for Sn. No measured shift was compared for W.", "limits": "There is no silicon channel, gate metal or fixed charge, and the layer was put at the interface by hand. The potentials have no explicit long-range electrostatics. PET-MAD's energies favour large dipoles more than r²SCAN's do, so it probably exaggerates differences between layers. The slab's free faces can set its gap. The melt's height is fixed by an assumed volume for each oxide, which the added thickness mostly repeats.", "note": "This is one small glass. Its step scatters from glass to glass by 0.6 to 1.2 V, depending on the layer, so only the mean of many is a prediction. A state's shares are as the DFT code divides it among the atoms, and another division would give other shares.", "zero_of_the_shifts": "The blank only adds HfO₂ to HfO₂, which should shift nothing, yet its vacuum step lies 0.26 ± 0.05 V from that of the stack with no layer, for an unknown cause. So the zero of these shifts is unsure by about that much, and those from the blank were mostly more negative than the measured ones. This layer's mean shift is negative from the blank and positive from the stack with no layer, so the calculation doesn't show which way it moves a threshold.", "threshold_shift_of_all_cells_V": {"mean": -0.111, "standard_error": 0.076, "cells": 116, "mean_from_the_stack_with_no_layer": 0.153}, "r2SCAN": {"vacuum_step_hafnia_less_silica_eV": -1.715, "slab_gap_eV": 2.89, "highest_filled_state_shares": {"O": 0.96, "Si": 0.0, "Hf": 0.03, "Sn": 0.01, "W": 0.0}, "lowest_empty_state_shares": {"O": 0.56, "Si": 0.01, "Hf": 0.03, "Sn": 0.31, "W": 0.09}, "threshold_shift_V": 0.123, "largest_force_left_eV_per_angstrom": 0.092, "dopants": {"Sn": {"effective_coordination_number": 4.95, "oxygen_bond_angstrom": 2.025, "share_of_its_oxygens_on_Si": 0.09, "share_of_its_oxygens_on_Hf": 0.55}, "W": {"effective_coordination_number": 4.0, "oxygen_bond_angstrom": 1.807, "share_of_its_oxygens_on_Si": 0.0, "share_of_its_oxygens_on_Hf": 0.44}}, "Si_O_Si_bridges": 47, "oxygens_on_one_Si": 2, "O_O_bonds": 0}, "structure_from_the_learned_potentials": {"cell_angstrom": [10.5, 10.5, 30.0], "elements": "O O O Si O O Si O O Si Si Si O O Si Si O Si O Si O Si Si Si O O Si O Si O O O Si Si O O Si O O Si O O Si O O O O O O O O O O Si O Si Si O O Si O O O O O O O O Si O O O O O O O Hf Hf Hf Hf Hf Hf O Hf O Hf O O O O Hf O Hf O O O Hf O O Hf O O O O O O Hf Hf O O O O Hf Hf O O O O O O O O O O Hf O O O O O Hf Hf Hf Hf O Hf O Hf O O O O O Hf O Sn O O O Sn O Sn O W O O Sn O O O Sn O O Sn O O W O O O", "tags": "10010000100000111011110111110010001010000100001011110011000110000111010121122221211111121222112222112211111121212121211121222121221122221212122111111111111111111111111111", "positions_angstrom": [[1.457, 10.435, 13.218], [1.394, 6.51, 7.605], [8.62, 4.161, 5.348], [0.411, 6.56, 11.248], [8.257, 10.079, 8.888], [5.277, 7.773, 5.82], [3.845, 8.242, 6.388], [9.301, 0.424, 6.786], [4.907, 8.385, 10.311], [4.896, 7.31, 9.098], [1.675, 0.043, 8.974], [8.517, 4.153, 8.476], [9.757, 8.275, 7.519], [2.667, 0.768, 7.936], [8.237, 9.929, 10.521], [6.979, 2.265, 11.22], [5.654, 2.392, 12.151], [6.628, 7.547, 6.674], [4.251, 5.963, 9.779], [2.563, 0.236, 12.106], [4.04, 2.218, 10.079], [7.276, 7.625, 12.117], [4.367, 3.67, 6.391], [4.536, 8.33, 11.903], [9.587, 9.797, 11.439], [9.804, 5.482, 11.791], [8.33, 4.952, 11.383], [0.49, 7.784, 12.336], [2.022, 5.938, 6.223], [6.277, 7.185, 8.24], [7.502, 8.498, 10.761], [3.202, 4.806, 6.256], [3.911, 0.792, 6.926], [8.727, 9.536, 7.437], [6.534, 2.63, 9.69], [3.847, 7.892, 7.992], [9.835, 8.88, 12.793], [3.892, 2.138, 5.968], [4.679, 3.568, 7.98], [0.535, 7.675, 8.326], [0.061, 2.708, 6.517], [8.024, 3.394, 11.779], [7.195, 4.681, 6.018], [7.486, 8.92, 6.606], [1.434, 8.998, 8.57], [0.747, 5.16, 5.506], [9.761, 9.654, 14.234], [3.81, 9.864, 6.145], [0.012, 7.141, 9.777], [7.504, 0.739, 11.164], [5.895, 8.148, 12.772], [3.085, 1.758, 12.404], [7.202, 4.192, 7.556], [10.064, 4.243, 6.168], [7.186, 6.021, 11.84], [3.402, 5.713, 11.17], [5.148, 2.332, 8.908], [7.341, 6.294, 5.957], [0.371, 0.977, 8.772], [4.135, 2.691, 11.634], [2.087, 0.095, 10.545], [2.702, 7.331, 5.633], [9.688, 4.899, 7.619], [8.979, 2.593, 8.592], [5.714, 4.137, 5.54], [3.831, 4.278, 11.778], [1.506, 9.103, 16.104], [8.274, 4.992, 9.783], [9.943, 1.676, 7.641], [3.716, 6.952, 12.17], [5.21, 1.019, 7.922], [3.794, 9.68, 12.309], [9.972, 0.783, 24.652], [3.016, 1.192, 17.164], [9.987, 9.628, 20.934], [1.223, 3.176, 22.636], [2.975, 4.594, 23.117], [1.222, 1.931, 24.224], [8.228, 7.176, 24.227], [1.214, 3.026, 20.516], [6.475, 4.595, 23.117], [8.347, 8.327, 20.536], [5.053, 6.629, 19.196], [9.835, 5.571, 19.476], [0.532, 7.212, 18.643], [0.876, 3.299, 16.97], [4.276, 9.109, 18.64], [8.234, 8.425, 22.645], [6.503, 1.8, 20.936], [1.224, 5.704, 22.837], [9.975, 9.84, 23.13], [1.226, 8.426, 22.644], [10.08, 0.378, 19.15], [3.148, 4.275, 20.891], [9.978, 8.472, 24.606], [2.974, 8.474, 24.6], [8.224, 1.929, 24.222], [2.972, 3.226, 24.592], [2.826, 1.76, 20.423], [8.187, 2.739, 20.625], [9.973, 3.225, 24.597], [4.723, 0.456, 22.833], [9.322, 7.542, 16.401], [7.985, 6.678, 19.477], [6.442, 8.99, 20.883], [9.998, 1.731, 20.707], [3.147, 5.429, 19.066], [4.303, 2.688, 17.178], [4.726, 5.708, 22.829], [4.827, 1.547, 18.885], [6.472, 3.225, 24.588], [2.997, 6.943, 17.447], [2.972, 9.842, 23.126], [3.163, 0.333, 18.946], [2.979, 6.031, 24.645], [6.32, 4.403, 20.948], [8.226, 0.452, 22.838], [7.123, 5.413, 17.082], [7.747, 5.164, 14.514], [3.052, 9.535, 20.948], [2.974, 0.786, 24.648], [9.953, 4.269, 21.05], [1.222, 0.454, 22.839], [4.721, 3.182, 22.634], [6.473, 9.843, 23.126], [8.212, 4.124, 19.201], [6.476, 6.032, 24.644], [4.71, 3.592, 15.393], [8.23, 3.176, 22.636], [8.226, 5.705, 22.833], [1.189, 8.259, 20.428], [4.577, 8.226, 20.492], [4.722, 1.931, 24.218], [4.727, 7.178, 24.224], [9.974, 6.03, 24.65], [9.975, 4.591, 23.122], [1.017, 2.027, 15.488], [1.226, 7.177, 24.228], [4.215, 9.225, 15.888], [6.477, 8.474, 24.597], [10.061, 7.075, 20.896], [4.725, 8.43, 22.641], [6.471, 0.785, 24.646], [4.815, 2.794, 20.536], [8.632, 9.371, 18.82], [6.578, 5.293, 19.075], [1.302, 9.844, 19.041], [4.953, 6.628, 15.711], [9.072, 2.866, 16.102], [9.029, 5.568, 15.966], [2.72, 3.997, 17.389], [1.049, 7.321, 16.698], [2.811, 7.006, 20.383], [7.989, 1.743, 16.934], [1.24, 4.695, 19.339], [9.706, 0.24, 16.92], [0.757, 0.122, 15.11], [6.475, 2.654, 16.983], [1.793, 5.743, 11.024], [8.519, 7.924, 13.075], [8.295, 9.152, 16.836], [0.545, 5.777, 15.49], [7.295, 0.258, 16.089], [6.019, 4.983, 15.455], [4.84, 4.103, 18.762], [6.478, 8.29, 17.178], [4.681, 7.996, 16.937], [0.698, 2.131, 18.561], [8.294, 1.543, 18.723], [9.991, 4.787, 17.53]]}, "structure_after_r2SCAN": {"cell_angstrom": [10.5, 10.5, 30.0], "elements": "O O O Si O O Si O O Si Si Si O O Si Si O Si O Si O Si Si Si O O Si O Si O O O Si Si O O Si O O Si O O Si O O O O O O O O O O Si O Si Si O O Si O O O O O O O O Si O O O O O O O Hf Hf Hf Hf Hf Hf O Hf O Hf O O O O Hf O Hf O O O Hf O O Hf O O O O O O Hf Hf O O O O Hf Hf O O O O O O O O O O Hf O O O O O Hf Hf Hf Hf O Hf O Hf O O O O O Hf O Sn O O O Sn O Sn O W O O Sn O O O Sn O O Sn O O W O O O", "tags": "10010000100000111011110111110010001010000100001011110011000110000111010121122221211111121222112222112211111121212121211121222121221122221212122111111111111111111111111111", "positions_angstrom": [[1.448, 10.3, 12.956], [1.394, 6.51, 7.605], [8.62, 4.161, 5.348], [0.484, 6.46, 11.176], [8.257, 10.079, 8.888], [5.277, 7.773, 5.82], [3.845, 8.242, 6.388], [9.301, 0.424, 6.786], [4.941, 8.388, 10.302], [4.896, 7.31, 9.098], [1.675, 0.043, 8.974], [8.517, 4.153, 8.476], [9.757, 8.275, 7.519], [2.667, 0.768, 7.936], [8.279, 9.874, 10.509], [7.018, 2.193, 11.181], [5.701, 2.325, 12.117], [6.628, 7.547, 6.674], [4.319, 5.947, 9.792], [2.67, 0.205, 12.012], [4.048, 2.244, 10.085], [7.35, 7.575, 12.093], [4.367, 3.67, 6.391], [4.608, 8.309, 11.896], [9.646, 9.732, 11.418], [9.899, 5.378, 11.727], [8.393, 4.874, 11.405], [0.575, 7.666, 12.277], [2.022, 5.938, 6.223], [6.277, 7.185, 8.24], [7.591, 8.413, 10.724], [3.202, 4.806, 6.256], [3.911, 0.792, 6.926], [8.727, 9.536, 7.437], [6.556, 2.57, 9.667], [3.847, 7.892, 7.992], [9.96, 8.777, 12.721], [3.892, 2.138, 5.968], [4.679, 3.568, 7.98], [0.535, 7.675, 8.326], [0.061, 2.708, 6.517], [8.07, 3.308, 11.74], [7.195, 4.681, 6.018], [7.486, 8.92, 6.606], [1.434, 8.998, 8.57], [0.747, 5.16, 5.506], [10.047, 9.414, 14.239], [3.81, 9.864, 6.145], [0.027, 7.095, 9.756], [7.547, 0.668, 11.176], [5.986, 8.14, 12.728], [3.143, 1.713, 12.403], [7.202, 4.192, 7.556], [10.064, 4.243, 6.168], [7.251, 5.958, 11.89], [3.477, 5.686, 11.177], [5.148, 2.332, 8.908], [7.341, 6.294, 5.957], [0.371, 0.977, 8.772], [4.184, 2.674, 11.645], [2.204, 0.083, 10.48], [2.702, 7.331, 5.633], [9.688, 4.899, 7.619], [8.979, 2.593, 8.592], [5.714, 4.137, 5.54], [3.906, 4.263, 11.818], [2.126, 8.801, 15.598], [8.266, 4.962, 9.804], [9.943, 1.676, 7.641], [3.771, 6.942, 12.166], [5.21, 1.019, 7.922], [3.893, 9.676, 12.304], [10.659, 0.388, 24.083], [3.697, 0.822, 16.574], [10.654, 9.28, 20.37], [1.91, 2.781, 22.067], [3.662, 4.198, 22.548], [1.91, 1.536, 23.655], [8.915, 6.78, 23.658], [1.883, 2.66, 19.951], [7.162, 4.199, 22.548], [9.017, 8.0, 19.936], [5.753, 6.284, 18.656], [10.516, 5.256, 18.959], [1.287, 6.861, 18.118], [1.528, 3.104, 16.528], [4.969, 8.763, 18.055], [8.921, 8.03, 22.076], [7.162, 1.437, 20.362], [1.911, 5.309, 22.268], [10.662, 9.444, 22.561], [1.913, 8.03, 22.075], [10.745, 0.044, 18.636], [3.823, 3.929, 20.328], [10.665, 8.077, 24.038], [3.661, 8.078, 24.031], [8.911, 1.533, 23.653], [3.659, 2.831, 24.023], [3.507, 1.414, 19.847], [8.84, 2.399, 20.063], [10.66, 2.829, 24.028], [5.41, 0.06, 22.264], [10.019, 7.206, 15.932], [8.651, 6.321, 18.952], [7.126, 8.652, 20.318], [10.668, 1.391, 20.189], [3.835, 5.097, 18.523], [4.941, 2.362, 16.592], [5.413, 5.313, 22.26], [5.491, 1.213, 18.299], [7.158, 2.83, 24.019], [3.71, 6.618, 16.878], [3.659, 9.447, 22.557], [3.85, -0.013, 18.359], [3.666, 5.636, 24.076], [7.038, 4.017, 20.374], [8.913, 0.056, 22.269], [7.787, 5.137, 16.515], [8.434, 4.826, 13.986], [3.748, 9.185, 20.376], [3.66, 0.39, 24.079], [10.635, 3.921, 20.482], [1.909, 0.058, 22.27], [5.408, 2.786, 22.065], [7.16, 9.447, 22.557], [8.897, 3.77, 18.61], [7.162, 5.636, 24.076], [5.363, 3.296, 14.837], [8.917, 2.781, 22.067], [8.913, 5.309, 22.264], [1.884, 7.929, 19.861], [5.266, 7.882, 19.916], [5.409, 1.536, 23.649], [5.414, 6.782, 23.655], [10.662, 5.634, 24.081], [10.662, 4.196, 22.553], [1.661, 1.83, 15.083], [1.913, 6.781, 23.659], [4.839, 8.886, 15.296], [7.164, 8.078, 24.028], [10.74, 6.754, 20.335], [5.412, 8.035, 22.072], [7.158, 0.39, 24.077], [5.487, 2.433, 19.962], [9.342, 8.999, 18.192], [7.264, 4.937, 18.498], [1.979, 9.53, 18.497], [5.642, 6.322, 15.105], [9.718, 2.602, 15.641], [9.71, 5.284, 15.418], [3.421, 3.692, 16.846], [1.746, 6.992, 16.165], [3.503, 6.671, 19.826], [8.605, 1.518, 16.481], [1.912, 4.317, 18.742], [10.376, 0.023, 16.494], [1.253, -0.076, 14.924], [7.11, 2.453, 16.502], [1.88, 5.689, 10.95], [8.597, 7.891, 13.056], [9.0, 8.886, 16.144], [1.249, 5.444, 14.965], [7.944, 0.064, 15.62], [6.69, 4.67, 14.906], [5.516, 3.775, 18.212], [7.172, 8.041, 16.518], [5.376, 7.688, 16.34], [1.373, 1.806, 18.037], [8.923, 1.186, 18.247], [10.634, 4.567, 17.006]]}, "run_times": ["melt and quench of 2 cells with the learned potential PET-MAD, 64 runs (170 atoms): 2,104 to 5,144 s each on 4 vCPUs (AMD EPYC, Intel Xeon).", "r²SCAN relaxation, 128 runs (170 atoms): 124 to 938 s each on 16 vCPUs (AMD EPYC, Intel Xeon).", "HSE06 single point, 3 runs (170 atoms): 432 to 1,078 s each on 16 vCPUs (AMD EPYC, Intel Xeon)."]}